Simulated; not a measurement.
{"formula": "Al10Ge2O19", "space_group": "Cmc2_1", "property": "large polarons", "method": {"name": "r²SCAN, by Fröhlich's model and Feynman's solution of it, from the band masses, the Born charges and the vibrations at Γ", "program": "dft", "known_error": "In our tests on six simple semiconductors and halides, the electrons' coupling lay within 20% of the value that follows from measurements in five (listed by Devreese, arXiv:cond-mat/0004497) and was half of it in CuCl (whose measured phonon we took from memory), and holes, edges of d or f bands and compounds of Pb, Bi or Po weren't tested."}, "notes": ["Masses are in electron masses, at the polar phonons' energy from each band edge, and α is the Fröhlich coupling. The model leaves out short-range forces, which can trap a carrier whatever its α.", "Here k is in the reciprocal vectors of the cell that is given.", "The remaining notes are on the crystal's structure and ground state.", "The gap in r²SCAN is typically 20 to 30% too narrow, by our tests."], "structure": {"cell": {"a": 5.866, "b": 30.504, "c": 7.754}, "sites": [["Al", "4a", 0, 0.0236, 0], ["Al", "4a", 0, 0.0986, 0.3449], ["Al", "4a", 0, 0.2767, 0.0299], ["Al", "4a", 0, 0.3557, 0.3635], ["Al", "4a", 0, 0.4016, 0.8438], ["Al", "4a", 0, 0.4716, 0.5138], ["Al", "8b", 0.2431, 0.4411, 0.1712], ["Al", "8b", 0.2472, 0.3147, 0.6992], ["Ge", "4a", 0, 0.118, 0.9658], ["Ge", "4a", 0, 0.2552, 0.3871], ["O", "4a", 0, 0.0257, 0.6053], ["O", "4a", 0, 0.0758, 0.1267], ["O", "4a", 0, 0.0982, 0.7579], ["O", "4a", 0, 0.1535, 0.2719], ["O", "4a", 0, 0.2254, 0.139], ["O", "4a", 0, 0.282, 0.5899], ["O", "4a", 0, 0.3033, 0.2409], ["O", "4a", 0, 0.3428, 0.8011], ["O", "4a", 0, 0.4022, 0.2446], ["O", "4a", 0, 0.4275, 0.6506], ["O", "4a", 0, 0.4753, 0.0988], ["O", "8b", 0.2447, 0.1524, 0.9885], ["O", "8b", 0.2468, 0.0893, 0.4586], ["O", "8b", 0.2463, 0.2764, 0.8996], ["O", "8b", 0.249, 0.468, 0.3876]], "relaxed_in": "r²SCAN", "starting_structure": "a calculated one from the Materials Project"}, "values": {"electron_frohlich_coupling": 2.49, "electron_polaron_binding_meV": 214, "electron_polaron_mass_m_e": 1.3, "hole_frohlich_coupling": 9.01, "hole_polaron_binding_meV": null, "hole_polaron_mass_m_e": null, "mean_longitudinal_polar_phonon_meV": 83}, "ground_state": {"method": "r²SCAN", "program": "dft", "energy_above_hull_meV_per_atom": 67, "magnetic_order": "none"}, "notes_on_the_results": {"notes": ["ε∞ is 2.81 and ε₀ is 7.30, and 1/ε∞ − 1/ε₀, as a mean over directions, is 0.219. The longitudinal polar modes that screen most lie between 43 and 120 meV.", "Electrons, at Γ: the conductivity mass is 0.75, and α uses ⟨√m⟩² = 0.73. Summed over the polar modes, α is 2.49, and with a mean phonon of 83 meV the length √(ħ/2mω) is 7.9 Å. The polaron is bound by 214 meV, and its mass is 1.3. With the band's anisotropy, the coupling adds to the polaron's mass, to first order, as α = 2.77 would in a round band. By direction and band, the masses run from about 0.52 to 2.4 or more, so one mass stands for them only roughly.", "Holes, at a point near k = (0.2, 1, 0): the conductivity mass is 9.8, and α uses ⟨√m⟩² = 9.5. Summed over the polar modes, α is 9.01, and with a mean phonon of 83 meV the length √(ħ/2mω) is 2.2 Å. The polaron is bound by 951 meV, and its mass is 1000. With the band's anisotropy, the coupling adds to the polaron's mass, to first order, as α = 11.36 would in a round band. By direction and band, the masses run from about 5.0 to 110 or more, so one mass stands for them only roughly. The polaron's binding and mass count as no value, since so strongly coupled a carrier may well trap itself and hop, which a large polaron's model doesn't describe.", "Each band within 0.12 eV of an edge is calculated out to 0.4 Å⁻¹ from it, and interpolated smoothly between the calculated directions. The conductivity mass is from the carriers' mean squared speed in those bands, by Boltzmann's weights. Their kT is set to two fifths of the phonons' energy, so that a parabolic band's current would be carried at that energy.", "For the coupling and the range of masses, a band is taken as a parabola in each direction, which understates α and the polaron's mass where it flattens further out. Where it doesn't reach the phonons' energy, the parabola is fitted where it comes nearest to that, and is rough. In the coupling, a split-off band counts by its Boltzmann factor at 300 K, or is left out if it's over 0.04 eV away and flat in some direction. A polaron's mass is the conductivity mass times the factor that Feynman's whole solution gives for the ellipsoid that best fits its band."]}, "run_times": {"this_property": ["r²SCAN DFPT Γ-point phonons, permittivity and Born charges with their ground state (62 atoms, 20 k-points, further k-points of its own for the field's response): 4.4 min on 16 vCPUs (AMD EPYC).", "r²SCAN single point with band energies, 2 runs (62 atoms, 20 k-points): 57 s (bands at 98 k-points) and 70 s (bands at 56 k-points) on 16 vCPUs.", "Together these used 1.7 vCPU-hours."]}}